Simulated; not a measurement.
{"formula": "AuP2O6", "space_group": "C2/c", "property": "Bader charges", "method": {"name": "r²SCAN, with Bader's analysis of the density", "program": "our DFT code", "known_error": "In our tests on over 100 crystals, our DFT code's and VASP's mean charges of an element differed by 0.01 e in the median, and by about 0.3 e at most, in perchlorates, where our DFT code's match a calculation with all the electrons."}, "notes": ["Sites are numbered by element in the order of the structure's list, and are given only where an element's atoms differ by 0.05 e or more.", "A Bader charge is not an oxidation state: in a salt it's usually smaller, and in an alloy it also counts how the atoms share the space.", "Our own script averages the atoms' charges, and gives any maximum of the density on a bond between two like atoms of a non-metal or metalloid to those atoms.", "The values leave out spin–orbit coupling.", "The remaining notes are on the crystal's structure and ground state.", "r²SCAN can choose the wrong magnetic order, or give one to a crystal that really has none."], "caution": "The crystal's structure or ground state is in some doubt; see the notes after the results.", "values": {"mean_charges_e": {"Au": 1.12, "P": 3.87, "O": -1.48}, "charges_of_unlike_sites_e": {"O1": -1.41, "O2": -1.42, "O3": -1.6}, "mean_basin_volumes_Å3": {"Au": 24.1, "P": 3.0, "O": 16.2}}, "structure": {"cell": {"a": 9.276, "b": 12.212, "c": 4.6, "beta": 96.28}, "sites": [["Au", "4e", 0, 0.2195, 0.25], ["P", "8f", 0.2243, 0.4258, 0.451], ["O", "8f", 0.1163, 0.0946, 0.4956], ["O", "8f", 0.1213, 0.3373, 0.515], ["O", "8f", 0.1838, 0.4658, 0.1233]], "relaxed_in": "r²SCAN", "starting_structure": "a calculated one from the Alexandria database"}, "ground_state": {"method": "r²SCAN", "program": "our DFT code", "energy_above_hull_meV_per_atom": 40, "magnetic_order": "antiferromagnetic"}, "notes_on_the_results": {"notes": ["The remaining notes are on the crystal's structure and ground state.", "Without a U, the gap in r²SCAN of a compound with moments on an open d shell can be several times too narrow."]}, "run_times": {"this_property": ["Our DFT code, r²SCAN single point with Bader charges (18 atoms, 144 k-points, spin-polarised): 22 s on 16 vCPUs (AMD EPYC)."]}}